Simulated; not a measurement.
{"formula": "GaTeSe2", "space_group": "P1", "property": "relaxed structure and formation energy", "method": {"name": "r²SCAN+rVV10", "program": "dft"}, "notes": ["The values with spin–orbit coupling rest on a further run, with no atom moved. All the others leave it out.", "The hull is built from a list of measured and predicted phases of these elements, in the same method. Most of those were relaxed by a learned potential and then loosely by DFT, which in a few left the potential's cell as it was.", "A label such as Ga1 counts that element's sites, in the structure's order.", "The formation energy is relative to α-Ga, trigonal Te and trigonal Se.", "Our list of phases has no other structure of this formula, so none was compared.", "Without spin–orbit coupling, a narrow gap in r²SCAN+rVV10 of a compound of Sb, Te, Hg or Tl can be too wide as well as too narrow."], "caution": "Some of these results are doubtful; see the notes after them.", "structure": {"cell": {"a": 3.875, "b": 6.828, "c": 9.402, "alpha": 104.72, "beta": 98.47, "gamma": 87.85}, "sites": [["Ga", "1a", 0, 0, 0], ["Ga", "1a", 0.3624, 0.5276, 0.7154], ["Te", "1a", 0.5594, 0.1514, 0.6546], ["Te", "1a", 0.6059, 0.2848, 0.3668], ["Se", "1a", 0.1265, 0.985, 0.2557], ["Se", "1a", 0.1789, 0.5933, 0.4781], ["Se", "1a", 0.4707, 0.185, 0.9484], ["Se", "1a", 0.9211, 0.6428, 0.8794]], "relaxed_in": "r²SCAN+rVV10", "before_relaxation": {"source": "a calculated one from the Alexandria database", "space_group": "P1", "cell": {"a": 3.975, "b": 7.185, "c": 9.399, "alpha": 105.38, "beta": 98.42, "gamma": 91.45}, "sites": [["Ga", "1a", 0, 0, 0], ["Ga", "1a", 0.3599, 0.5199, 0.6874], ["Te", "1a", 0.5451, 0.1702, 0.6803], ["Te", "1a", 0.5942, 0.2085, 0.3511], ["Se", "1a", 0.0902, 0.9168, 0.235], ["Se", "1a", 0.1826, 0.5014, 0.4223], ["Se", "1a", 0.5038, 0.2048, 0.9802], ["Se", "1a", 0.9023, 0.7365, 0.7661]]}}, "values": {"formation_energy_eV_per_atom": -0.347, "energy_above_hull_meV_per_atom": 98, "cohesive_energy_eV_per_atom": 3.08, "band_gap_eV": 0.77, "gap_is_direct": false, "least_direct_gap_eV": 0.94, "density_g_per_cm3": 4.96, "volume_Å3_per_atom": 29.75, "magnetic_order": "none", "formation_energy_with_spin_orbit_eV_per_atom": -0.346, "band_gap_with_spin_orbit_eV": 0.72, "least_direct_gap_with_spin_orbit_eV": 0.89, "dimensions_of_bonding": 3, "is_polar": true, "nearest_neighbours_Å": {"Ga–Se": 2.39, "Ga–Te": 2.6, "Te–Se": 2.71}, "neighbours": {"Ga1": "4 Se (1 at 2.41, 2 at 2.42 and 1 at 2.43 Å) [GaSe₄ tetrahedron, angles 100 to 120°]", "Ga2": "3 Se (1 at 2.39, 1 at 2.45 and 1 at 2.49 Å) and 1 Te at 2.60 Å [GaSe₃Te, with angles of 93 to 126°]", "Te1": "1 Ga at 2.60 Å, 1 Se at 2.78 Å and 1 Te at 3.10 Å", "Te2": "4 Se at 2.71 to 3.00 Å and 1 Te at 3.10 Å", "Se1 and Se2": "1 Ga at 2.39 to 2.41 Å and 2 Te at 2.71 to 3.00 Å", "Se3": "2 Ga at 2.42 and 2.43 Å (106° apart) and 1 Te at 2.78 Å", "Se4": "3 Ga (1 at 2.42, 1 at 2.45 and 1 at 2.49 Å)"}, "shortest_distances_of_other_pairs_Å": {"Ga–Ga": 3.88}, "lowest_mixture_of_other_formulas": [{"formula": "Ga2TeSe4", "space_group": "I4/m", "share_of_atoms": 0.875, "formation_energy_eV_per_atom": -0.509, "structure_is_from": "OQMD"}, {"formula": "Te", "share_of_atoms": 0.125}], "energy_above_that_mixture_meV_per_atom": 98}, "notes_on_the_results": {"notes": ["DFT reaches this structure both by itself and after a learned potential has taken the relaxation's first steps. No distortion of lower symmetry was looked for, except any that an order of spins or orbitals brings, so the crystal may be unstable against one.", "The crystal's relaxation moved far from the starting structure.", "Through its 4 Se, Ga1 shares corners with 4 Ga (Ga–Se–Ga 106 to 119°) and 4 Te. Through its 3 Se, Ga2 shares corners with 4 Ga (Ga–Se–Ga 103 to 119°) and 2 Te. Through its 1 Se, Te1 shares corners with 2 Ga. Through its 4 Se, Te2 shares edges with 2 Te, and corners with 4 Ga.", "No moments survive from a start with parallel spins.", "The band gap is indirect, from a point near k = (0.01, −0.46, 0.21) to a point near k = (0.2, 0.12, −0.53). The least direct gap lies at the zone-boundary point k = (0, 0.5, −0.5). Here k is in the reciprocal axes of the conventional cell."], "on_the_method": {"known_error": "On compounds with a large volume per atom in our tests, it missed measured formation enthalpies by 0.06 eV per atom and volumes by 1.7% on average. Its competing phases and elements may have used any of our builds. Put on one zero, their energies agreed within 0.13 meV per atom in nine of ten, but about one magnetic run in fifty ended in another state."}}, "run_times": {"relaxation_and_ground_state": ["The learned potential PET-MAD, first guess at the structure, which DFT may not use (8 atoms): 12 s on 4 vCPUs (Intel Xeon).", "r²SCAN+rVV10 single point, 3 runs (8 atoms): from 30 s (60 k-points) to 46 s (48 k-points, spin-polarised) on 4 vCPUs (Intel Xeon), summing to 1.9 min.", "r²SCAN+rVV10 single point (8 atoms, 192 k-points): 24 s on 16 vCPUs (Intel Xeon).", "r²SCAN+rVV10 relaxation, 3 runs (8 atoms): from 8 s (48 k-points, 2 steps) to 37 s (48 k-points, 13 steps) on 16 vCPUs (Intel Xeon), summing to 82 s.", "r²SCAN+rVV10 single point with band energies, 4 runs (8 atoms, 96 k-points): from 15 s (bands at 98 k-points) to 26 s (bands at 276 k-points) on 16 vCPUs (Intel Xeon), summing to 72 s.", "r²SCAN+rVV10+SOC single point with band energies (8 atoms, 60 k-points, bands at 14 k-points): 26 s on 16 vCPUs (Intel Xeon).", "Together these used 63 vCPU-minutes."]}}